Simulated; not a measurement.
{"formula": "Pr2AuP3", "space_group": "Pnma", "property": "electric field gradients and quadrupole couplings", "method": {"name": "r²SCAN", "program": "our DFT code", "known_error": "These runs use's own PAW data, which differ from the ground state's."}, "notes": ["The gradients are for atoms at rest. Vzz is the tensor's principal value of largest size. A coupling is the size of eQVzz/h, for the isotope's tabulated quadrupole moment Q (Stone, IAEA, INDC(NDS)-0833, 2021). A site's number counts its element's sites in the structure's order.", "Spin–orbit coupling is left out, which can move the gradients at and beside Au. In our tests it moved some heavy elements' by next to nothing, and Bi's in Bi₂Se₃ by over half.", "In our tests on five metals of lanthanides with 4f in the core, each relaxed in both codes, our DFT code's and VASP's gradients at atoms other than the lanthanide and Pt differed by up to a quarter, and small ones and their asymmetries by more.", "Any hyperfine field from the 4f moments of Pr is left out.", "The remaining notes are on the crystal's structure and ground state.", "Pr is calculated as trivalent, with its 4f electrons held in the core, so their moment and levels are left out. Its PAW file is pslibrary's, regenerated with an added f projector that was set by agreement with VASP.", "The ground state's values with spin–orbit coupling are our DFT code's without it, plus the changes that VASP finds in r²SCAN, since our DFT code can't add it with our PAW files that hold 4f electrons in the core."], "caution": "Some of these results are doubtful; see the notes after them.", "structure": {"cell": {"a": 7.793, "b": 4.217, "c": 16.391}, "sites": [["Pr", "4c", 0.0917, 0.25, 0.2064], ["Pr", "4c", 0.2356, 0.25, 0.4791], ["Au", "4c", -0.0034, 0.25, 0.6433], ["P", "4c", 0.036, 0.25, 0.9048], ["P", "4c", 0.2031, 0.25, 0.7975], ["P", "4c", 0.3857, 0.25, 0.0918]], "relaxed_in": "r²SCAN", "starting_structure": "a measured one from the Crystallography Open Database"}, "values": {"sites": {"Pr1": {"Vzz_1e21_V_per_m2": null}, "Pr2": {"Vzz_1e21_V_per_m2": null}, "Au": {"Vzz_1e21_V_per_m2": 36.8, "asymmetry": 0.32, "Vzz_axis": "at 87° to its shortest bond (to P)", "isotope": "197Au", "quadrupole_coupling_size_MHz": 486, "highest_NQR_line_MHz": 247}, "P1": {"Vzz_1e21_V_per_m2": 9.78, "asymmetry": 0.06}, "P2": {"Vzz_1e21_V_per_m2": -7.6, "asymmetry": 0.4}, "P3": {"Vzz_1e21_V_per_m2": -5.45, "asymmetry": 0.46}}}, "ground_state": {"method": "r²SCAN", "program": "our DFT code", "energy_above_hull_meV_per_atom": 40, "magnetic_order_without_4f_moments": "none"}, "notes_on_the_results": {"notes": ["In 10²¹ V/m², Vzz comes out as −1.88 (asymmetry 0.38) at Pr1 and +8.73 (asymmetry 0.16) at Pr2. That isn't given as a value, since the 4f electrons are frozen as a round shell, which leaves out their own gradient.", "By Löwdin's projections in our DFT code, Au's d orbitals hold 9.59 electrons, and dxy + dx²−y² − (dxz + dyz)/2 − dz² is −0.07, with z along the axis of Vzz. These counts move charge from anions to cations, so they compare only between sites with like neighbours, and to about 0.03 electron. A positive imbalance makes Vzz more positive, but uneven p orbitals, which aren't counted, often outweigh it.", "The gradient at Au is less sure than the known error says. Those of linear gold(I) were 11 to 38% too small, and those of square-planar gold(III) up to 1.9 mm/s off, most of all where the measured one is near zero.", "At P1, P2 and P3, a coarser mesh of k-points may change the gradient by up to a quarter, or by 0.04 × 10²¹ V/m² where it is small."]}, "run_times": {"this_property": ["Our DFT code, r²SCAN single point with electric field gradients (24 atoms, 360 k-points): 96 s on 4 vCPUs (Intel Xeon).", "Our DFT code, r²SCAN single point with electric field gradients on a coarser k-mesh as a check (24 atoms, 180 k-points): 93 s on 4 vCPUs (Intel Xeon).", "Our DFT code, r²SCAN single point (24 atoms, 180 k-points): 36 s on 16 vCPUs (AMD EPYC).", "Together these used 22 vCPU-minutes."]}}